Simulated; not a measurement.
{"formula": "Zr5Si3Bi", "space_group": "P6_3/mcm", "property": "optical response and colour of a metal", "method": {"name": "r²SCAN", "program": "dft", "known_error": "In our tests on 21 metals, its reflectance near 633 nm missed the measured one by 4 percentage points in the median, but by 19 to 28 in copper, TiN and AuAl₂, and in an earlier test by 38 in VN."}, "notes": ["The spectrum is that of independent particles, without local fields or spin–orbit coupling. The free electrons' damping isn't calculated, but taken as 0.1 eV. The transitions between bands are smeared by 0.1 eV, and their lifetimes, which would smooth peaks and dips, are left out.", "A reflectance is a flat surface's at normal incidence, and the colour is that of its mirror reflection in daylight. They and ε are means over polarisations. The film is free-standing and has that mean ε, and the sunlight is AM1.5G. The sphere is far smaller than the wavelength, and a value for a range is a mean over photon energy. The dip is the lowest clear local minimum from 390 to 750 nm, and its place is only rough.", "The lowest plasmon is taken as the first energy at which ε₁ rises through zero with an ε₂ under 2, or under 5 if that zero is sharp. The strongest peak of energy loss can lie far higher. Over 8 eV ε₁ often grazes zero, so the plasmon can be many eV wide, and another zero could have counted. Its energy hasn't been tested against measurement."], "caution": "The crystal's structure or ground state is in some doubt; see the notes after the results.", "values": {"unscreened_plasma_energy_of_free_electrons_eV": 2.67, "least_unscreened_plasma_energy_over_polarisations_eV": 2.14, "polarisation_of_plasmon_and_onset": "along c", "lowest_plasmon_eV": 16.63, "interband_onset_eV": null, "reflectance_percent": {"450 nm": 47, "550 nm": 48, "633 nm": 56, "650 nm": 56}, "permittivity_at_633_nm": {"ε1": 0.06, "ε2": 23}, "dip_in_reflectance": {"wavelength_nm": 510, "reflectance_percent": 46}, "interband_ε2": {"0.5 eV": 47, "0.75 eV": 40, "1 eV": 35, "1.25 eV": 28, "1.5 eV": 28, "2 eV": 21, "3 eV": 18, "5 eV": 12}, "colour_CIELAB": {"L*": 76, "a*": 5, "b*": 2, "C*": 6}, "sunlight_absorbed_by_an_opaque_piece_percent": 45, "daylight_through_a_10_nm_film_percent": 25, "width_of_hyperbolic_range_eV": 0.0, "absorption_of_a_small_sphere_in_water_um2_per_um3": {"400 to 700 nm": 12, "700 to 1350 nm": 4.3}, "mean_interband_ε2_from_800_to_2500_nm": 35}, "structure": {"cell": {"a": 8.42, "c": 5.848}, "sites": [["Zr", "4d", "1/3", "2/3", 0], ["Zr", "6g", 0.2949, 0, 0.25], ["Si", "6g", 0.6132, 0, 0.25], ["Bi", "2b", 0, 0, 0]], "relaxed_in": "r²SCAN", "starting_structure": "a guess, made by putting other elements into a known structure and scaling its cell"}, "ground_state": {"method": "r²SCAN", "program": "dft", "energy_above_hull_meV_per_atom": 254, "magnetic_order": "none"}, "notes_on_the_results": {"notes": ["The free electrons' plasma energy is 2.67 eV (2.1 across c and 3.5 along c). The plasmon is given for light polarised along c, where the crystal conducts best. That polarisation's ε₁ first rises through zero at 1.20 eV, but with an ε₂ of 29 that is too damped to count as a plasmon. The lowest zero that is sharp, or has little loss, is the plasmon at 16.63 eV.", "For light polarised along c, the ε₂ of the transitions between bands is already over 1 at 0.3 eV, the lowest energy that is looked at, so no onset is given. A clear window, in which it stays under 1 just above the plasmon, is looked for only where the plasmon lies under 5 eV.", "At 633 nm, by axis, ε is 0.36 + 24i across c and −0.52 + 20i along c. Depending on the polarisation, it reflects 57% across c and 54% along c, a contrast of 3 points.", "The absorption of a small sphere of it in water has no strong, clear peak between 0.5 and 5 eV, but rises to 44 μm² per μm³ by 5 eV. The sphere's plasmon needs ε₁ near −3.5 and a small ε₂.", "From 0.37 eV to 1.20 eV, ε₁ is negative for one polarisation and positive for another, and that is the widest of several such stretches. But to count as hyperbolic it has to be larger in size than ε₂ in both, and no such range is 0.05 eV wide. Within that stretch it comes nearest at 0.52 eV, where ε is 19 + 46i across c and −32 + 62i along c.", "The remaining notes are on the crystal's structure and ground state.", "The crystal's relaxation moved far from the starting structure."]}, "run_times": {"this_property": ["r²SCAN single point with independent-particle optics (18 atoms, 200 k-points, 241 bands, k·p interpolation between the k-points): 2.7 min on 4 vCPUs (AMD EPYC)."]}}